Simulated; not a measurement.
{"formula": "K3Ho3NpS8", "space_group": "R-3m", "property": "magnetic ground state among collinear orders", "method": {"name": "r²SCAN+rVV10", "program": "Our DFT code, and our DFT code for spin–orbit coupling", "known_error": "On compounds of Ce, Yb and the actinides in our tests, it told rightly whether a magnet has a net moment or is an antiferromagnet in 29 of 41, and gave moments to 30 of 43 that have no magnetic order."}, "notes": ["The moments are spins alone, and a site's is that within a sphere whose radius is about 0.4 of its atom's shortest bond.", "The values with spin–orbit coupling rest on a further run, with no atom moved and the spins started along c. All the others leave it out. A small change in an actinide's spin doesn't show that the coupling matters little.", "Ho is calculated as trivalent, with its 4f electrons held in the core, so their moment and levels are left out. Its PAW file is pslibrary's, regenerated with an added f projector that was set by agreement with VASP.", "A partly filled 5f shell has several states in r²SCAN, and a calculation can end in one that is up to 0.1 eV per atom above the lowest, with another gap and another ranking of the magnetic orders.", "The moments on neptunium are the spins alone, without the orbital moment, which opposes the spin and is usually as large or larger. The real moments on neptunium, and their order, may be quite different, or they may vanish.", "r²SCAN puts the filled 5f levels of neptunium too high and the empty ones too low, so the real gap may be much wider than r²SCAN's.", "With spin–orbit coupling a gap in r²SCAN+rVV10 is usually too narrow, so it needn't be nearer the real one than the gap without."], "caution": "Some of these results are doubtful; see the notes after them.", "values": {"magnetic_order_without_4f_moments": "antiferromagnetic", "kind_of_order_is_decided_in_this_method": false, "net_moment_without_4f_moments_μB_per_formula_unit": 0.0, "site_moments_without_4f_moments_μB": {"Np": [2.94, -2.94]}, "with_spin_orbit": {"sizes_of_spin_moments_without_4f_moments_μB": {"Np": 2.77}}, "without_it_on_the_same_k_points": {"sizes_of_spin_moments_without_4f_moments_μB": {"Np": 2.92}}, "list_of_orders_from_another_structure_or_filling": [{"order": "the ground state's order (spins opposed in 2/3 of the Np–Np pairs at 7.95 Å and 1/3 at 8.67 Å)", "energy_meV_per_magnetic_atom": -403}, {"order": "spins opposed in 2/3 of the Np–Np pairs at 7.95 Å and 2/3 at 8.67 Å", "energy_meV_per_magnetic_atom": -403}, {"order": "parallel spins", "energy_meV_per_magnetic_atom": 0}, {"order": "spins opposed in none of the Np–Np pairs at 7.95 Å and all at 8.67 Å", "energy_meV_per_magnetic_atom": 0.0}]}, "structure": {"cell": {"a": 7.961, "c": 22.035}, "sites": [["K", "9d", 0.5, 0, 0.5], ["Ho", "9e", 0.5, 0, 0], ["Np", "3a", 0, 0, 0], ["S", "6c", 0, 0, 0.2662], ["S", "18h", 0.1653, 0.8347, 0.0663]], "relaxed_in": "r²SCAN+rVV10", "starting_structure": "a calculated one from the Alexandria database"}, "ground_state": {"method": "r²SCAN+rVV10", "program": "Our DFT code, and our DFT code for spin–orbit coupling", "energy_above_hull_meV_per_atom": 11}, "notes_on_the_results": {"notes": ["By their coarse meshes of k-points, the list's energies can be several meV off.", "The magnetic order is undecided, since the states that were compared may fill their orbitals differently. The values are for the one that ends lowest. Spins are opposed in 2/3 of the Np–Np pairs at 7.96 Å and in 1/3 at 8.66 Å. The spins form alternating (101) layers, 6.6 Å apart. With its spins parallel, the net moment is 3.00 μB per formula unit, which counts the spin outside the spheres too.", "This is the lowest state found from six collinear starts. The list's distances and energies, per Np, are from rougher runs with fewer k-points, on the structure to which parallel spins first relaxed. With the full k-points, this state lies 30 meV per Np below parallel spins. In the list, the states at 0 and 0.0 are metals.", "The starting structure's symmetry leaves electrons in a partly filled degenerate level, which this order's lower symmetry splits. Parallel spins weren't found with it split alike, so the difference between the two isn't a coupling of spins alone.", "Spin–orbit coupling, which the search of orders leaves out, splits an f shell's levels by itself, so the real crystal may gain nothing by distorting.", "The list is from before parallel spins gained 372 meV per Np, so its differences hold much of that gain, and aren't couplings of the spins.", "The earlier builds can't add it with PAW files that hold 4f electrons in the core. The runs started from the ground state's moments, but not from its filling of the f orbitals, and may have ended in another. The two runs' gaps are 1.41 eV with the coupling and 1.59 eV without it, and the gap that is given adds that change to the ground state's own. The run with the coupling was started afresh, and also from the state without it. The starts ended within 0.1 meV per atom of each other, and the first is given."]}}